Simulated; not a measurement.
{"series": "Competing phases: rutile TiO₂ with 2 Ga for Ti and 1 M for Ti in 8 formula units, in the lowest arrangement found, stress-free", "what_changes": "M", "about": "These values are gathered from the members' own records, and the series may have further members that aren't given here. A pair of members is compared in the methods that have both. The methods disagree on it if two put it in opposite orders, each by more than any stated margin, and it's otherwise too close to tell if one is within that margin. Signs are counted likewise. A percentage is null where the mean size is within the margin. Agreement between methods doesn't show that they're right.", "quantities": [{"quantity": "the anatase phase's energy over the rutile one's, in meV per formula unit", "methods_and_checks": ["DFT in VASP at 0 K, in small ordered cells, from structures that the learned potential PET-MAD proposed. Each functional has its own relaxations, but for HSE06, which is on the r²SCAN+rVV10 structures. Of the checks against measurements that bear on such cells, r²SCAN+rVV10 passed none and missed 1, as the members' records say. A doped cell is one arrangement in one shape of cell, either of which can decide the sign of a change. Every method here puts undoped anatase, brookite and α-PbO₂-type TiO₂ below rutile, though all three are measured to lie above it."], "members": [{"member": "Mo", "note": "As the cell repeats, its added Mo and Ga atoms form endless rows of sites under 4.7 Å apart.", "r²SCAN+rVV10": 42.1, "PBEsol": -15.8, "LDA": 13.2, "HSE06": -44.4}, {"member": "W", "note": "As the cell repeats, its added W and Ga atoms form endless rows of sites under 4.7 Å apart.", "r²SCAN+rVV10": 39.2, "PBEsol": -18.2, "LDA": 14.1, "HSE06": -52.1}], "agreement": {"margin": 1.5, "all methods": {"on_each_member's_sign": {"agree": 0, "disagree": 2}, "on_each_pair's_order": {"agree": 0, "disagree": 0, "too_close_to_tell": 1}}, "PBEsol against r²SCAN+rVV10": {"on_each_member's_sign": {"agree": 0, "disagree": 2}, "on_each_pair's_order": {"agree": 1, "disagree": 0}, "mean_difference": -57.7, "mean_absolute_difference_as_percent_of_the_mean_size": 141.8, "mean_absolute_difference_in_changes_between_members_as_percent_of_their_mean_size": 17.2}, "LDA against r²SCAN+rVV10": {"on_each_member's_sign": {"agree": 2, "disagree": 0}, "on_each_pair's_order": {"agree": 0, "disagree": 0, "too_close_to_tell": 1}, "mean_difference": -27.0, "mean_absolute_difference_as_percent_of_the_mean_size": 66.4, "mean_absolute_difference_in_changes_between_members_as_percent_of_their_mean_size": 131.0}, "HSE06 against r²SCAN+rVV10": {"on_each_member's_sign": {"agree": 0, "disagree": 2}, "on_each_pair's_order": {"agree": 1, "disagree": 0}, "mean_difference": -88.9, "mean_absolute_difference_as_percent_of_the_mean_size": 218.7, "mean_absolute_difference_in_changes_between_members_as_percent_of_their_mean_size": 165.5}}}, {"quantity": "the α-PbO₂-type phase's energy over the rutile one's, in meV per formula unit", "methods_and_checks": ["DFT in VASP at 0 K, in small ordered cells, from structures that the learned potential PET-MAD proposed. Each functional has its own relaxations, but for HSE06, which is on the r²SCAN+rVV10 structures. Of the checks against measurements that bear on such cells, r²SCAN+rVV10 passed none and missed 1, as the members' records say. A doped cell is one arrangement in one shape of cell, either of which can decide the sign of a change. Every method here puts undoped anatase, brookite and α-PbO₂-type TiO₂ below rutile, though all three are measured to lie above it."], "members": [{"member": "Mo", "note": "As the cell repeats, its added Mo and Ga atoms form endless rows of sites under 4.7 Å apart.", "r²SCAN+rVV10": -42.7, "PBEsol": -35.1, "LDA": -41.2, "HSE06": -22.6}, {"member": "W", "note": "As the cell repeats, its added W and Ga atoms form endless rows of sites under 4.7 Å apart.", "r²SCAN+rVV10": -35.2, "PBEsol": -30.3, "LDA": -37.5, "HSE06": -17.6}], "agreement": {"margin": 1.5, "all methods": {"on_each_member's_sign": {"agree": 2, "disagree": 0}, "on_each_pair's_order": {"agree": 1, "disagree": 0}}, "PBEsol against r²SCAN+rVV10": {"on_each_member's_sign": {"agree": 2, "disagree": 0}, "on_each_pair's_order": {"agree": 1, "disagree": 0}, "mean_difference": 6.25, "mean_absolute_difference_as_percent_of_the_mean_size": 16.0, "mean_absolute_difference_in_changes_between_members_as_percent_of_their_mean_size": 36.0}, "LDA against r²SCAN+rVV10": {"on_each_member's_sign": {"agree": 2, "disagree": 0}, "on_each_pair's_order": {"agree": 1, "disagree": 0}, "mean_difference": -0.4, "mean_absolute_difference_as_percent_of_the_mean_size": 4.9, "mean_absolute_difference_in_changes_between_members_as_percent_of_their_mean_size": 50.7}, "HSE06 against r²SCAN+rVV10": {"on_each_member's_sign": {"agree": 2, "disagree": 0}, "on_each_pair's_order": {"agree": 1, "disagree": 0}, "mean_difference": 18.9, "mean_absolute_difference_as_percent_of_the_mean_size": 48.4, "mean_absolute_difference_in_changes_between_members_as_percent_of_their_mean_size": 33.3}}}]}